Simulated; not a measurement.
{"formula": "Ba2SrAg3", "space_group": "P4/mmm", "property": "Bader charges", "method": {"name": "r²SCAN, with Bader's analysis of the density", "program": "our DFT code", "known_error": "In our tests on over 100 crystals, our DFT code's and VASP's mean charges of an element differed by 0.01 e in the median, and by about 0.3 e at most, in perchlorates, where our DFT code's match a calculation with all the electrons."}, "notes": ["A Bader charge is not an oxidation state: in a salt it's usually smaller, and in an alloy it also counts how the atoms share the space.", "Our own script averages the atoms' charges, and gives any maximum of the density on a bond between two like atoms of a non-metal or metalloid to those atoms.", "Electrons between the atoms, as in an electride, count as an atom's unless the density has a maximum there."], "structure": {"cell": {"a": 4.041, "c": 11.939}, "sites": [["Ba", "2g", 0, 0, 0.3285], ["Sr", "1a", 0, 0, 0], ["Ag", "1d", 0.5, 0.5, 0.5], ["Ag", "2h", 0.5, 0.5, 0.1474]], "relaxed_in": "r²SCAN", "starting_structure": "a calculated one from the Alexandria database"}, "values": {"mean_charges_e": {"Ba": 1.12, "Sr": 1.3, "Ag": -1.18}, "mean_basin_volumes_Å3": {"Ba": 30.2, "Sr": 21.4, "Ag": 37.7}}, "ground_state": {"method": "r²SCAN", "program": "our DFT code", "energy_above_hull_meV_per_atom": 49, "magnetic_order": "none"}, "run_times": {"this_property": ["Our DFT code, r²SCAN single point with Bader charges (6 atoms, 432 k-points): 18 s on 4 vCPUs (Intel Xeon)."]}}